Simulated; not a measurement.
{"formula": "Cs2HgTeBr6", "space_group": "Fm-3m", "property": "electric field gradients and quadrupole couplings", "method": {"name": "r²SCAN+rVV10", "program": "dft", "known_error": "In our tests on 74 crystals, 83 quadrupole couplings of various elements lay typically 10% from the measured ones, and within 25% four times in five, though small ones can be far off."}, "notes": ["The gradients are for atoms at rest. Vzz is the tensor's principal value of largest size. A coupling is the size of eQVzz/h, for the isotope's tabulated quadrupole moment Q (Stone, IAEA, INDC(NDS)-0833, 2021).", "Spin–orbit coupling is left out, which can move the gradients at and beside Hg and Te. In our tests it moved some heavy elements' by next to nothing, and Bi's in Bi₂Se₃ by over half."], "values": {"sites": {"Cs": {"Vzz_1e21_V_per_m2": 0.0}, "Hg": {"Vzz_1e21_V_per_m2": 0.0}, "Te": {"Vzz_1e21_V_per_m2": 0.0}, "Br": {"Vzz_1e21_V_per_m2": 38.5, "asymmetry": 0.0, "Vzz_axis": "along ⟨100⟩ (along its bonds to Hg and Te)", "isotope": "79Br", "quadrupole_coupling_size_MHz": 288, "highest_NQR_line_MHz": 144}}}, "structure": {"cell": {"a": 11.401}, "sites": [["Cs", "8c", 0.25, 0.25, 0.25], ["Hg", "4a", 0, 0, 0], ["Te", "4b", 0.5, 0.5, 0.5], ["Br", "24e", 0.2557, 0, 0]], "relaxed_in": "r²SCAN+rVV10", "starting_structure": "a calculated one from the Open Quantum Materials Database"}, "ground_state": {"method": "r²SCAN+rVV10", "program": "dft", "energy_above_hull_meV_per_atom": 95, "magnetic_order": "none"}, "notes_on_the_results": {"notes": ["Among the atoms of Br, Vzz lies along 3 different directions.", "By Löwdin's projections, Br's p orbital along the axis of Vzz holds 1.59 electrons, and the two across it 1.90 each on average. These counts move charge from anions to cations, so they compare only between sites with like neighbours, and to about 0.03 electron. In our tests such counts followed large changes of a gradient, but not always those of about 10%."]}, "run_times": {"this_property": ["r²SCAN+rVV10 single point with electric field gradients (10 atoms, 10×10×10 k-mesh): 8 s on 16 vCPUs (Intel Xeon).", "r²SCAN+rVV10 single point with electric field gradients (10 atoms, 8×8×8 k-mesh): 28 s on 4 vCPUs (Intel Xeon).", "r²SCAN+rVV10 single point (10 atoms, 6×6×6 k-mesh): 33 s on 4 vCPUs (Intel Xeon).", "Together these used 6.2 vCPU-minutes."]}}